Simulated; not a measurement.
{"formula": "Fr5PuO6", "space_group": "C2/m", "property": "band gap", "method": {"name": "HSE06, without phonons or spin–orbit coupling", "program": "dft", "known_error": "We have no test on such magnets, and in our tests on four magnetic dioxides of actinides HSE06 missed the measured gap by 0.3 eV on average."}, "notes": ["The least direct gap is taken within one spin.", "Spin–orbit coupling, which is left out, splits a partly filled f shell, and may change this gap markedly.", "Coordinates of k are in the reciprocal axes of the conventional cell.", "The remaining notes are on the crystal's structure and ground state.", "Nearly all the compounds of Fr from which the hull is built are copies of like elements' compounds, so a missing competing phase is likelier than usual.", "A partly filled 5f shell has several states in r²SCAN, and a calculation can end in one that is up to 0.1 eV per atom above the lowest, with another gap and another ranking of the magnetic orders.", "r²SCAN puts the filled 5f levels of plutonium too high and the empty ones too low, so the real gap may be much wider than r²SCAN's, as it was by 1.5 to 2 eV in our tests of three dioxides.", "r²SCAN+rVV10 can choose the wrong magnetic order, or give one to a crystal that really has none."], "caution": "The crystal's structure or ground state is in some doubt; see the notes after the results.", "structure": {"cell": {"a": 7.184, "b": 12.442, "c": 6.922, "beta": 109.46}, "sites": [["Fr", "2a", 0, 0, 0], ["Fr", "4g", 0, 0.3332, 0], ["Fr", "4h", 0, 0.1666, 0.5], ["Pu", "2d", 0, 0.5, 0.5], ["O", "4i", 0.3334, 0, 0.6886], ["O", "8j", 0.1736, 0.3865, 0.6772]], "relaxed_in": "r²SCAN+rVV10", "starting_structure": "a guess, made by putting other elements into another crystal's structure, with its cell estimated from like compounds, by learned potentials and a fit to DFT's volumes"}, "values": {"band_gap_eV": 3.35, "gap_type": "indirect", "valence_top_at": "zone-boundary point k = (0.5, 0.5, −0.5)", "conduction_bottom_at": "zone-boundary point k = (0, 0, 0.5)", "least_direct_gap_eV": 3.38, "least_direct_gap_at": "zone-boundary point k = (0.5, 0.5, −0.5)", "band_gap_with_spin_orbit_eV": null}, "ground_state": {"method": "r²SCAN+rVV10", "program": "dft", "energy_above_hull_meV_per_atom": 0, "band_gap_eV": 2.26, "band_gap_with_spin_orbit_eV": 1.71, "magnetic_order": "ferromagnetic", "kind_of_order_is_decided_in_this_method": false}, "notes_on_the_results": {"notes": ["Both edges belong to the majority spin.", "HSE06 with spin–orbit coupling isn't set up here for magnets. The change that the coupling makes in r²SCAN+rVV10 would leave a gap of 2.80 eV, but what it does to this partly filled shell there needn't hold in HSE06.", "The remaining notes are on the crystal's structure and ground state.", "The ground state's moments on plutonium are the spins alone, without the orbital moments that spin–orbit coupling brings. The real moments on plutonium, and their order, may be quite different, or they may vanish.", "The magnetic order is undecided, since the lowest states are too close to rank with confidence."]}, "run_times": {"this_property": ["HSE06 single point with band energies, 2 runs (12 atoms, 3×3×3 k-mesh, bands at 6 k-points, spin-polarised): 9.5 to 14 min each on 32 vCPUs (Intel Xeon).", "PBEsol+U single point, 2 runs (12 atoms, 12 k-points, spin-polarised): 23 to 24 s each on 4 vCPUs (Intel Xeon).", "PBEsol+U search for the lowest filling of the orbitals (12 atoms, 12 k-points, spin-polarised, light settings): 2.9 min on 4 vCPUs (Intel Xeon).", "Together these used 13 vCPU-hours."]}}